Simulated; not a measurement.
{"what": "the O 1s and Zr 3d XPS lines at a defect", "defect": "interstitial O", "place": "3.2 Å into the amorphous ZrO₂ from interface 3, the second interface of SiO₂ with ZrO₂", "stack": "ZrO₂/SiO₂ on Si(001)", "model": "The clean cell has 289 atoms and is 10.9 × 10.9 Å in the plane. It repeats 16 Å of Si, 6 Å of amorphous SiO₂, 10 Å of amorphous ZrO₂ and 6 Å of amorphous SiO₂, with no vacuum. The cell is a periodic stack of 16 Å of Si(001), at its own r²SCAN lattice in the plane, and 10 Å of amorphous ZrO₂, of about 5.5 g/cm³, with 6 Å of amorphous SiO₂ between them on each side. The channel's two faces have 24 Si–O and 4 Si–H bonds, and 2 Si–Si between their own atoms. The film has just enough oxygen to close every shell. The learned potentials NEP89 and PET-MAD melted the film and cooled it over about 160 ps, with restraints that kept the faces' chosen bonds, the layers and a small dipole, and kept it from crystallising. It was chosen from several such quenches for a clean gap and a weak field in the channel, in r²SCAN, as HfO₂/SiO₂ on Si(001), whose elements were then changed. r²SCAN made and undid 12 defects in it, to let it settle, and relaxed its atoms and its period. A real interface has many local structures, and this is only one model.", "method": "XPS binding energies by ΔSCF in VASP 6.6.1, with plane waves to 420 eV and PAW potentials, in the screened hybrid HSE06, the meta-GGA r²SCAN and the GGA PBEsol, each self-consistent. A binding energy is the total energy with one core electron taken from one atom, less the ground state's, with the atoms held. The valence electrons relax about the hole. The hole is spherical and has no spin, and the other core electrons are frozen, so there are no multiplets, spin–orbit splittings, satellites or widths. The structures were relaxed beforehand in our DFT code's HSE06. The runs have the one k-point (¼, ¼, ¼). The electron leaves the cell, and the hole's periodic images are removed by this study's own solution of Komsa and Pasquarello's model, with the layers' calculated optical permittivities. That leaves a lone hole at its nearest interface, with the thick layer on each side going on for ever, and with any layer of under 8.5 Å between them as it is. No layer has free carriers. The defect has the lowest form that a search found near its site, from starts that were built by rule or proposed by learned potentials. It's named as it was built, and its bonds show what it became. Only a few of the added and near atoms have a hole. Most near ones were picked for a bond to an added atom or for the largest change of their potential in our DFT code, so they aren't typical. Each charge has the spin that a search for lower electronic states found in our DFT code, and keeps it with the hole. Of the charges that stayed at the defect, those given are up to three that HSE06 has lowest as the Fermi level crosses the gap of Si, with the one at its top, and the neutral one of a bare O vacancy. None under −4 was tried, and those over +4 only for some impurities and added protons. The defect's own images are removed by that model too, with static permittivities, and its cell is lined up with the clean stack at the far atoms. The PAW files are H, O, Si_GW and Zr_sv. VASP's warning from BRMIX comes once, as a charged cell's run starts from neutral atoms' densities, and is harmless there. Where mixing didn't settle, a run went on by direct minimisation, and any error from FEXCP is that first try's.", "known_errors": "Against measurements, this study's HSE06 values (r²SCAN's at metals) were off on average by 0.32 eV (28.4%) in 55 shifts of atoms at interfaces or defects (with the right sign in 50 of the 51 of 0.3 eV or more), 0.33 eV (12.1%) in 16 shifts between layers (with the right sign in 16 of the 16 of 0.3 eV or more) and 0.42 eV (42% of a typical shift of 1 eV) in 38 lines counted from another element's or from a metal's Fermi level. Our marks are 25% with nine right signs in ten for each of the first two groups, and 0.5 eV for the third. By those, the first misses. Without GeO₂'s values, whose miss led us to change Ge's PAW file, the first group was 0.29 eV (26.6%) off, and the first misses. 49 more measured values have no calculated one. A measured peak's assignment to a bonding is itself often inferred, and some were measured on another shell, as Ga's and Ge's 3d. Of the shifts in the first two groups, O's 12 were 0.50 eV (32.1%) off. As a test of the frozen core, HSE06's shifts between gas molecules were set against all-electron ΔSCF in PySCF: O 1s was, on average over 15 shifts, 0.02 eV (1%) off; Zr 3d was, in one shift, 0.09 eV (4%) too large. In r²SCAN, a cell of twice the area moved six shifts in three clean stacks by up to 0.04 eV (4% of a shift of 1 eV), and a 4 × 4 mesh of k-points by up to 0.01. A shift between two layers includes this model's interface dipole. Its error can only be judged from the band offsets, which have the functional's own error too. In our DFT code's HSE06 its barrier for holes from Si into amorphous SiO₂, as a mean over its interfaces, is 0.61 eV (14%) under the median of 4 laboratories' measurements. Over this study's defects the size checks average 0.02, 0.03 and 0.07 eV at charges 0, ±1 and ±2 (about 9, 3 and 6% of the initial-state changes), though far-reaching forms have none. At ±3 and ±4, where few have one, the correction for the defect's images averages 0.4 eV (25%). No higher charge has one, so those are the least sure. ", "notes": ["With the defect in charge −2, 7 bonds beyond the defect's own atoms have formed or broken, so the changes include a rearrangement of the stack.", "A hole and its periodic images can pull an empty level under the filled ones, and the lowest state then has electrons in that level, which sudden photoemission need not put there. Where that happened or was likely, or the run didn't settle, the value is instead that of the state which direct minimisation reaches from the ground state's orbitals, with no empty bands, of which VASP warns. That is so in HSE06, r²SCAN and PBEsol for Zr174 in the clean stack, Zr141 in the clean stack, Zr136 in the clean stack and Zr136 in charge −2, and in r²SCAN and PBEsol for O212 in the clean stack, O196 in the clean stack, O142 in the clean stack and O227 in the clean stack."], "conventions": "A shift is positive where the binding energy is higher, and counts from a layer's mean line in the clean stack: O 1s from that of the amorphous SiO₂ between interfaces 1 and 2 and Zr 3d from that of the amorphous ZrO₂. A mean line is that of the layer's regular inner atoms, with their mean initial state and the mean screening of up to three of them. A shift's initial-state part is that of the core's Kohn–Sham level in the ground state, and its final-state part is the rest, which comes from how the hole is screened. Each binding energy is calculated as a difference from the same line in a gas, and put on an absolute scale by the measured O 1s at 539.9 eV in H₂O (as given in Huang, J. Chem. Theory Comput., 20, 7990, 2024). A shift uses no measured value. The valence edge of Si is its bulk's, at the layer's middle in the clean stack, in each functional's own bands, and a crystal's includes spin–orbit coupling. Its distance from this cell's last filled level is our DFT code's, with r²SCAN's for PBEsol. A measurement from the Fermi level is higher by that level's height over the edge. An IAO charge is an atom's charge in our DFT code's intrinsic atomic orbitals, in HSE06, without the hole. Atoms keep their numbers in the clean stack. A depth counts from the plane that divides two layers, which an interface's own atoms can lie on either side of. Interface 1 is the upper (001) face of Si under SiO₂. Interface 2 is the first interface of SiO₂ with ZrO₂. Interface 3 is the second interface of SiO₂ with ZrO₂. Interface 4 is the lower (001) face of Si under SiO₂. Added atoms follow the last. A change is an atom's binding energy with the defect, less its own in the clean stack. Places in Å count from the defect's centre, with z across the layers. In the model of the images the defect is three Gaussian charges of either sign, at that centre and 4 Å above and below it, which add up to its own and are fitted to the far atoms' levels.", "mean_lines_of_the_clean_stack": [{"line": "O 1s", "layer": "amorphous SiO₂ between interfaces 1 and 2", "inner_atoms": 14, "of_which_a_hole_counts_in_the_mean": 3, "shift_eV": "the zero", "O 1s binding energy from the valence edge of Si, eV": {"HSE06": 531.94, "r²SCAN": 532.26, "PBEsol": 532.42}, "standard_deviation_of_their_initial_state_shifts_in_PBEsol_eV": 0.15, "slope_of_the_layer's_initial_state_shifts_along_z_in_PBEsol_eV_per_nm": -0.4, "part of the line that is screening by the other layers, in the continuum model, eV": -0.54}, {"line": "Zr 3d", "layer": "amorphous ZrO₂", "inner_atoms": 15, "of_which_a_hole_counts_in_the_mean": 3, "shift_eV": "the zero", "Zr 3d binding energy from the valence edge of Si, less that of gaseous ZrF₄ from the vacuum, eV": {"HSE06": -8.75, "r²SCAN": -8.44, "PBEsol": -8.33}, "standard_deviation_of_their_initial_state_shifts_in_PBEsol_eV": 0.2, "slope_of_the_layer's_initial_state_shifts_along_z_in_PBEsol_eV_per_nm": 0.16, "part of the line that is screening by the other layers, in the continuum model, eV": 0.01}, {"line": "O 1s", "layer": "amorphous ZrO₂", "inner_atoms": 27, "of_which_a_hole_counts_in_the_mean": 3, "shift_eV": {"HSE06": -1.53, "r²SCAN": -1.6, "PBEsol": -1.51}, "O 1s binding energy from the valence edge of Si, eV": {"HSE06": 530.4, "r²SCAN": 530.66, "PBEsol": 530.91}, "standard_deviation_of_their_initial_state_shifts_in_PBEsol_eV": 0.2, "slope_of_the_layer's_initial_state_shifts_along_z_in_PBEsol_eV_per_nm": 0.16, "part of the line that is screening by the other layers, in the continuum model, eV": 0.01}, {"line": "O 1s", "layer": "amorphous SiO₂ between interfaces 3 and 4", "inner_atoms": 16, "of_which_a_hole_counts_in_the_mean": 3, "shift_eV": {"HSE06": 0.04, "r²SCAN": 0.03, "PBEsol": 0.01}, "O 1s binding energy from the valence edge of Si, eV": {"HSE06": 531.98, "r²SCAN": 532.29, "PBEsol": 532.43}, "standard_deviation_of_their_initial_state_shifts_in_PBEsol_eV": 0.31, "slope_of_the_layer's_initial_state_shifts_along_z_in_PBEsol_eV_per_nm": -0.11, "part of the line that is screening by the other layers, in the continuum model, eV": -0.55}], "the_same_atoms_in_the_clean_stack": [{"atom": "Zr136", "place": "3.7 Å into the amorphous ZrO₂ from interface 3", "bonds_angstrom": {"O226": 1.978, "O167": 2.044, "O124": 2.078, "O288": 2.095, "O238": 2.115, "O165": 2.378}, "iao_charge": 1.61, "Zr 3d shift, eV": {"HSE06": -0.22, "r²SCAN": -0.22, "PBEsol": -0.21}, "parts_of_PBEsol's_shift_eV": {"initial_state": -0.24, "final_state": 0.03}}, {"atom": "O227", "place": "3.4 Å into the amorphous ZrO₂ from interface 3", "bonds_angstrom": {"Zr126": 1.967, "Zr283": 2.144, "Zr287": 2.285}, "bond_angles_degrees": [109, 119, 127], "iao_charge": -0.8, "O 1s shift, eV": {"HSE06": -1.15, "r²SCAN": -1.21, "PBEsol": -1.19}, "parts_of_PBEsol's_shift_eV": {"initial_state": 0.28, "final_state": -1.47}}], "with_the_defect": [{"charge": "−2", "net_spin_moment_mu_B": 0, "Fermi levels at which our DFT code's HSE06 has it lowest of the charges that stayed at the defect, in eV over the valence edge of Si where that layer comes nearest, in a gap of 1.13 eV": [0.0, 1.13], "place": "3.2 Å into the amorphous ZrO₂ from interface 3", "new_bonds_angstrom": {"O124–Zr150": 2.27, "Zr126–O207": 2.57, "Zr136–O290": 2.03, "O165–Zr274": 2.25, "Zr204–O290": 2.3, "O244–Zr253": 2.44, "Zr287–O290": 2.18}, "broken_bonds_angstrom": {"Zr136–O165": 3.35, "Zr150–O178": 2.9, "Zr253–O259": 3.29}, "atoms_with_a_hole": [{"atom": "O290", "which": "added", "place": "3.2 Å into the amorphous ZrO₂ from interface 3", "bonds_angstrom": {"Zr136": 2.034, "Zr287": 2.178, "Zr204": 2.297}, "bond_angles_degrees": [102, 107, 151], "iao_charge": -0.83, "O 1s shift, eV": {"HSE06": -2.24, "r²SCAN": -2.29, "PBEsol": -2.17}, "parts_of_PBEsol's_shift_eV": {"initial_state": -0.6, "final_state": -1.57}}, {"atom": "Zr136", "which": "bonded to the added O", "place": "3.7 Å into the amorphous ZrO₂ from interface 3", "bonds_angstrom": {"O226": 2.011, "O290": 2.034, "O288": 2.1, "O238": 2.122, "O167": 2.147, "O124": 2.147}, "iao_charge": 1.57, "Zr 3d shift, eV": {"HSE06": -0.67, "r²SCAN": -0.62, "PBEsol": -0.58}, "parts_of_PBEsol's_shift_eV": {"initial_state": -0.65, "final_state": 0.07}, "change_eV": {"HSE06": -0.45, "r²SCAN": -0.41, "PBEsol": -0.38}, "parts_of_PBEsol's_change_eV": {"initial_state": -0.41, "final_state": 0.03}}, {"atom": "O227", "which": "2.5 Å from the defect's centre", "place": "3.4 Å into the amorphous ZrO₂ from interface 3", "bonds_angstrom": {"Zr126": 1.936, "Zr283": 2.092, "Zr287": 2.265}, "bond_angles_degrees": [105, 108, 140], "iao_charge": -0.74, "O 1s shift, eV": {"HSE06": -1.98, "r²SCAN": -2.03, "PBEsol": -1.92}, "parts_of_PBEsol's_shift_eV": {"initial_state": -0.47, "final_state": -1.45}, "change_eV": {"HSE06": -0.83, "r²SCAN": -0.82, "PBEsol": -0.73}, "parts_of_PBEsol's_change_eV": {"initial_state": -0.75, "final_state": 0.02}}], "near_atoms_angstrom": {"O290": [0.0, 0.0, 0.0], "Zr136": [-0.01, -1.98, -0.47], "Zr287": [-2.07, 0.68, -0.05], "Zr204": [2.24, 0.38], "O227": [-0.66, 2.45, -0.15], "O124": [-1.88, -1.24, -1.24], "O219": [1.3, 0.85, 2.14], "O288": [2.04, -1.69, -0.17], "O226": [-0.36, -2.65, 1.39], "Zr126": [0.27, 2.59, 1.54], "O238": [0.45, -1.68, -2.52], "O212": [-1.89, 1.27, -2.11], "O207": [-2.05, 1.55, 1.89], "O128": [0.42, 1.01, -3.08], "O248": [-3.06, -0.76, 1.02], "Zr176": [-1.18, -0.49, -3.13], "O137": [2.07, 2.63, 0.59]}, "PBEsol's initial-state changes of the near atoms' lines, with no hole, eV": {"Zr136 3d": -0.41, "Zr287 3d": -0.14, "Zr204 3d": -0.12, "O227 1s": -0.75, "O124 1s": -0.34, "O219 1s": -0.6, "O288 1s": -0.18, "O226 1s": -0.3, "Zr126 3d": -0.37, "O238 1s": -0.13, "O212 1s": -0.09, "O207 1s": -0.39, "O128 1s": -0.3, "O248 1s": -0.32, "Zr176 3d": -0.26, "O137 1s": -0.4}}], "agreement_of_the_functionals_on_the_changes": {"margin": 0.1, "all methods": {"on_each_atom's_sign": {"agree": 2, "disagree": 0}, "on_each_pair's_order": {"agree": 1, "disagree": 0}}, "r²SCAN against HSE06": {"on_each_atom's_sign": {"agree": 2, "disagree": 0}, "on_each_pair's_order": {"agree": 1, "disagree": 0}, "mean_difference": 0.025, "mean_absolute_difference_as_percent_of_the_mean_size": 3.9, "mean_absolute_difference_in_changes_between_atoms_as_percent_of_their_mean_size": 7.9}, "PBEsol against HSE06": {"on_each_atom's_sign": {"agree": 2, "disagree": 0}, "on_each_pair's_order": {"agree": 1, "disagree": 0}, "mean_difference": 0.085, "mean_absolute_difference_as_percent_of_the_mean_size": 13.3, "mean_absolute_difference_in_changes_between_atoms_as_percent_of_their_mean_size": 7.9}}, "median minutes for one hole on 32 CPUs, with each functional starting from the last one's orbitals": {"PBEsol": 4.0, "r²SCAN": 7.0, "HSE06": 71.1}, "run_times": ["single points of the ground state in VASP, in PBEsol, then r²SCAN, then HSE06, 2 runs (289 to 290 atoms): 2,953 to 4,588 s each on 32 vCPUs (AMD EPYC).", "single points with a core hole in VASP, in PBEsol, then r²SCAN, then HSE06, 12 runs (289 to 290 atoms): 2,375 to 17,161 s each on 32 vCPUs (AMD EPYC, Intel Xeon).", "single points with a core hole and no empty bands in VASP, from PBEsol's ground state, in PBEsol, then r²SCAN, then HSE06, 4 runs (289 to 290 atoms): 12,309 to 23,738 s each on 32 vCPUs (AMD EPYC, Intel Xeon).", "single points with a core hole and no empty bands in VASP, from PBEsol's ground state, in PBEsol, then r²SCAN, 4 runs (289 atoms): 620 to 1,334 s each on 32 vCPUs (AMD EPYC, Intel Xeon)."]}